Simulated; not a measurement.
{"film": "amorphous Ga–Zn oxide (Ga:Zn = 1:2)", "defect": "one Cl in place of an O", "series": "Cl atoms in place of O in amorphous Ga–Zn oxide (Ga:Zn = 1:2), from site to site", "method": "Plane-wave PAW DFT in our DFT code, at the one k-point (¼, ¼, ¼) and at the film's own fixed lattice. r²SCAN found the structures, with the middle of a smooth cutoff at 330 eV in the searches and then at 540 eV. HSE06, DD-PBE0 and HISS are single points at those structures, at 510 eV. DD-PBE0 has 1/ε∞ = 0.302 of exact exchange, by the film's calculated ε∞, and HISS is a double range-separated hybrid. An even number of electrons was relaxed without spin, and then tested for a lower magnetic state in r²SCAN, but not in the hybrids. \"HSE06, relaxed\" is no single point, but has each structure converged again in HSE06. At each charge DFT relaxed starting structures about the site. Where a first round of those gave a form of the wanted sort, with an even number of electrons, a learned potential proposed more. The lowest form of that sort was taken, which needn't be the lowest in the cell. Where hops were searched, it then settled, step by step, into any lower minimum that it reaches with its charge kept, either over less than 0.2 eV or, if that minimum is no hop away, by a way no higher than its lowest hop. The film wasn't annealed about it. At +1 it's the ion Cl⁻ at the chosen O's site, or within 2.5 Å of it. At −1, r²SCAN searched for a form that traps two further electrons on metals, of which one lies within 4.2 Å of that site or of the ion. Where there is none, or the level (+1/−1) lies over the conduction edge, it's a shallow donor as far as this search shows, and any such trap is at most metastable. Its starts had the ion at or beside its site, so that form and level are for an ion that has had no time to diffuse away. Parting into a neutral vacancy and a distant ion is often lower, and is estimated apart, where both were calculated. That adds the vacancy's formation energy to that of the added ion that is its cell's lowest in r²SCAN, with no interaction or barrier. Charge 0 wasn't searched, since all three traps of one electron that we tested gave it to the band in a larger cell. A formation energy has the Fermi level at the same method's conduction edge, counts Cl from ½Cl₂ and O from ½O₂ at rest, and has Kumagai and Oba's correction for a charge's images. A level (q/q′) is the Fermi level at which those charges' lowest forms tie. Unless they say otherwise, levels are counted from the same method's conduction edge in the perfect cell, with its atoms at rest, so a positive one is in the band. The valence edge is that cell's highest filled level, and a level under it means that the holes would rather be in the band. Two charges' forms may lie at different places, and what is calculated from both then includes the energy of that move. The edges are from a 2×2×2 mesh through Γ. Electrons that spread over more than a quarter of the atoms are the band's, and give no value. Atoms' charges and spins, lengths and harmonic wavenumbers are r²SCAN's, the last with all but the defect's own atoms held. A free energy adds the ideal gases, those atoms' modes and an O₂'s spin states, less the chosen O's three modes for each O of the film that those atoms include or replace, and no other change in the film's vibrations or edges. To see whether the glass itself had relaxed, each of r²SCAN's forms was undone and relaxed, which can miss a gain. A form one hop away wasn't, and may include one. It's the end of a hop that was recorded, and others may end lower. In, Ga and Zn count as bonded to O, F or N within 2.65, 2.35 and 2.5 Å, and to Cl within 0.35 more. Two anions are bonded within 2.1 Å, or 2.3 with Cl. A metal's count of O leaves out an added O₂. Its bond to O is broken or made if it passes that length by 0.15 Å on both sides. Coordinates are in Å from the middle of the defect's anions, or from the O that has most of a lone hole, as are a form's distances to the chosen site and to other forms. The film's change leaves out any atom that is added or taken out, with its bonds.", "film's_making": "The film is modelled by 7 cubic, periodic and stoichiometric cells of 156 atoms, with no surface and no hydrogen of their own. A learned potential cooled each from a melt, at 30 K/ps from 1,900 to 700 K, at no pressure. Most compositions were cooled more slowly, but those like this one then tend to crystallise. 1 more of this film's cells was dropped for beginning to crystallise. r²SCAN relaxed the cells to zero pressure, though a cube keeps a shear stress of about 1 GPa, and aged them: it put a vacancy (neutral, and +2) or a proton at each O, or a hydride beside each metal atom, relaxed, undid that and relaxed again, and kept any form that was over 0.04 eV lower with no O–O or metal–metal bond. A wider search can still find lower ones. A sputtered or ALD film isn't made so, and its structure may differ.", "known_errors": "At 30 sites of ten such defects in three compositions, r²SCAN's search was repeated with up to twice the starts and other random shakes. Of their 55 forms, 51 kept their energy within 0.05 eV. The other four differed by 0.3 to 0.5 eV (20 to 35% of r²SCAN's mean gap), two each way, so a search can miss a lower form. The two that fell were among the five traps beside F or Cl, so the level (+1/−1) may well be too high, there by 0.15 eV. In cells four times as large, relaxed again in r²SCAN at the lower cutoff and with no new search, 55 formation energies moved by 0.13 eV, and 39 levels by 0.12 (root mean squares; both about 9% of that gap). Those of charged added O, of two holes and of two trapped electrons moved by up to 0.5. At the same structures, 16 r²SCAN levels differed in VASP by 0.04 eV, and 47 formation energies by 0.08 (root mean squares; 3 and 6% of that gap). At 15 sites this defect's formation energy at +1 was higher there, by 0.13 eV (9%) on average, for a reason that we haven't traced. From each method's conduction edge, 27 two-electron levels of added O, and of N, F or Cl in an O's place, lay on average 0.60 eV higher in r²SCAN than in the RPA with G₀W₀'s edge, and 0.42 higher in HSE06 (20 and 14% of G₀W₀'s gap). DD-PBE0's and HISS's differed from the RPA's by 2 and 4% of it (root mean squares).", "lab_check": "No energy or level of this defect in an amorphous film was compared with a measurement, so those and their trends with composition are unchecked. In crystals, the enthalpies of making ZnCl₂, GaCl₃ and InCl₃ from their metals' oxides and Cl₂, with O₂ given off, were compared with measured ones, at 298 K and with r²SCAN's harmonic modes. HSE06's were 0.06 eV off for each Cl (a root mean square; 25% of these small enthalpies), within our bar of 0.2 eV, r²SCAN's 28%, DD-PBE0's 24% and HISS's 9%. HSE06's changes between metals were off by 12% of the measured changes, within our bar of 50%. None has dispersion, which would lower these open crystals, so errors may cancel there. HSE06's gap of amorphous InGaZnO₄ is 21% under measured ones, and DD-PBE0's and HISS's are 8 to 9% over.", "cell": {"atoms": "Ga24 Zn48 O84", "side_Å": 12.62, "film's_density_g/cm³": 5.14}, "site": "cell 7, site 107 (GaZn3), an O that was chosen at random, apart from its cell's others", "that_O_in_the_perfect_film": {"its_metals_(and_how_many_O_each_has)": "Ga at 1.85 Å (4 O), Zn at 2.01 Å (4 O), Zn at 2.01 Å (4 O), Zn at 2.10 Å (4 O)", "Bader_charge_e": -1.31, "electron's_potential_energy_over_the_mean_at_O_eV": -0.3, "atoms_within_3.5_Å_of_it_xyz": "O 0.00 0.00 0.00; Ga -1.57 0.30 0.94; Zn 1.66 0.98 0.55; Zn 0.92 -1.73 0.47; Zn -0.96 0.45 -1.81; O -2.63 0.52 -0.60; O 2.71 -0.84 0.63; O 1.39 0.96 2.48; O -1.51 1.99 1.73; O 0.40 -2.93 -0.84; O -2.28 -1.25 1.67; O -0.44 -0.98 -3.04; O 1.71 2.74 -0.22; O -0.03 1.76 -2.79; O 0.63 -2.45 2.26; Ga -0.71 -2.57 -2.24"}, "cell's_gap_eV": {"r²SCAN": 1.58, "HSE06": 2.79, "DD-PBE0": 4.0, "HISS": 3.7, "HSE06, relaxed": 2.82}, "calculated_static_permittivity_in_the_correction": 10.6, "charges": [{"charge": "+1", "starting_structures": "35, of which 1 went to another place or bonding", "it_is": "a chloride ion", "its_anions": [{"atom": "Cl", "its_metals_(and_how_many_O_each_has)": "Ga at 2.24 Å (3 O), Zn at 2.38 Å (3 O), Zn at 2.77 Å (4 O)", "Bader_charge_e": -0.63}], "from_the_chosen_site_Å": 0.57, "film's_change": {"furthest_move": "Zn by 1.79 Å", "move_over_0.5_Å": "7 Zn and 7 O", "bonds_broken": "4 Zn–O", "bonds_made": "2 Ga–O and 9 Zn–O"}, "atoms_within_3.5_Å_xyz": "Cl 0.00 0.00 0.00; Ga -1.85 0.28 1.24; Zn 1.89 0.95 1.09; Zn -1.96 0.31 -1.94; O -0.02 -2.93 -0.29; O -0.75 -1.05 -2.73; O -2.99 0.37 -0.23; Zn 0.29 2.90 -1.01; O 2.80 -0.70 1.13; O 1.65 2.67 0.28; O -1.03 2.08 -2.15; Zn -0.79 -2.74 1.47; O -2.23 -1.38 1.93; O 1.26 0.83 2.93; O -1.68 1.86 2.16; Ga -0.98 -2.61 -1.81", "its_own_atoms'_wavenumbers_cm⁻¹": [294, 230, 144], "formation_energy_eV": {"r²SCAN": 1.46, "HSE06": 1.95, "DD-PBE0": 2.47, "HISS": 2.59, "HSE06, relaxed": 1.98}, "of_which_the_images'_correction_in_r²SCAN_eV": 0.06, "to_add_for_a_free_energy_eV": {"against": "1 bar of Cl₂ and 0.2 bar of O₂"}}, {"charge": "−1", "starting_structures": "40, of which 20 shared their charge with a band, or had no bond to hold it", "it_is": "a chloride ion, with two electrons trapped near it", "its_anions": [{"atom": "Cl", "its_metals_(and_how_many_O_each_has)": "Zn at 2.24 Å (3 O), Zn at 2.73 Å (4 O), Zn at 2.83 Å (4 O)", "Bader_charge_e": -0.64}], "trapped_electrons": {"of_the_highest_filled_level": "Ga with 3 O has 23% (and gains 0.76 e), Zn with 3 O has 15% (and gains 0.37 e)", "closest_of_those_metals": "Ga–Zn at 2.52 Å, against 3.24 in the perfect film"}, "from_the_chosen_site_Å": 2.87, "film's_change": {"furthest_move": "O by 1.07 Å", "move_over_0.5_Å": "3 O and 2 Zn", "bonds_broken": "2 Zn–O", "bonds_made": "4 Zn–O"}, "atoms_within_3.5_Å_xyz": "Cl 0.00 0.00 0.00; Zn -0.10 0.00 2.24; Zn 1.75 -1.58 -1.37; Zn -1.61 2.28 0.47; O -0.49 2.12 2.02; O 0.34 -1.09 -2.76; O 2.90 -1.23 0.38; O -2.54 -1.59 -1.25; O 0.66 -1.92 2.60; O -2.94 1.47 -0.63; O 0.47 1.92 -2.71; O 2.50 1.84 1.38; Ga -1.46 -1.50 -2.75", "its_own_atoms'_wavenumbers_cm⁻¹": [274, 147, 105], "trapped_electrons'_Kohn–Sham_level_from_the_conduction_edge_eV": {"r²SCAN": -0.99, "HSE06": -1.76, "DD-PBE0": -2.84, "HISS": -2.35, "HSE06, relaxed": -1.74}, "formation_energy_eV": {"r²SCAN": 2.13, "HSE06": 2.1, "DD-PBE0": 1.65, "HISS": 2.06, "HSE06, relaxed": 2.08}, "of_which_the_images'_correction_in_r²SCAN_eV": 0.1, "to_add_for_a_free_energy_eV": {"against": "1 bar of Cl₂ and 0.2 bar of O₂"}}], "between_the_charges'_forms_in_r²SCAN_Å": {"+1 and −1": 2.4}, "levels_from_the_conduction_edge_eV": {"(+1/−1)": {"r²SCAN": 0.33, "HSE06": 0.07, "DD-PBE0": -0.41, "HISS": -0.27, "HSE06, relaxed": 0.05}}, "stablest_of_these_charges_at_the_conduction_edge,_before_any_hop": {"r²SCAN": "+1", "HSE06": "+1", "DD-PBE0": "−1", "HISS": "−1", "HSE06, relaxed": "+1"}, "those_methods_agree_on_it": false, "notes": ["At charge +1, this is the form into which it settled while its hops were searched, 0.28 eV under the first search's lowest in r²SCAN. ", "At charge −1 the ion lies 2.9 Å from its site, so that form may be better seen as an added ion near a neutral vacancy.", "At charge +1, the film doesn't go back once the defect is undone, but in r²SCAN stays 0.46 eV over where it began.", "In r²SCAN, HSE06 and relaxed HSE06 it's a shallow donor here, unless the ion can leave its site behind, and this form at −1 is at most metastable."], "note_on_the_runs": "A run of rough relaxations has up to four, with the time of all and the steps of the longest.", "run_times": ["rough r²SCAN relaxations of a search, in our DFT code, 44 runs (156 atoms): 81 to 2,614 s each on 4 vCPUs (AMD EPYC, Intel Xeon).", "relaxations with a learned potential, and not DFT (156 atoms): 6 s on one shared H100.", "r²SCAN relaxation and single point, in our DFT code, 5 runs (156 atoms): 200 to 446 s each on 8 vCPUs (AMD EPYC, Intel Xeon).", "single points in HSE06, DD-PBE0, HISS, with the search for lower states, in our DFT code, 3 runs (156 atoms): 39 to 75 s each on one H100.", "HSE06 relaxation and single point, in our DFT code, 3 runs (156 atoms): 19 to 29 s each on one H100.", "r²SCAN force constants by finite differences, in our DFT code, 4 runs (156 atoms): 224 to 570 s each on 8 vCPUs (AMD EPYC, Intel Xeon).", "the molecule Cl₂ in each method, with its modes, in our DFT code (2 atoms): 122 s on 8 vCPUs (AMD EPYC).", "the molecule O₂ in each method, in our DFT code (2 atoms): 43 s on one H200.", "rough r²SCAN relaxations of a search, in our DFT code (156 atoms): 7 s on one H200.", "r²SCAN relaxation and single point, in our DFT code (156 atoms): 10 s on one H200.", "single points in HSE06, DD-PBE0, HISS, with the search for lower states, in our DFT code (156 atoms): 34 s on one H200.", "HSE06 relaxation and single point, in our DFT code (156 atoms): 20 s on one H200.", "single points in r²SCAN, HSE06, DD-PBE0, HISS, with the search for lower states, in our DFT code (156 atoms): 102 s on one H200.", "single points in HSE06, with the search for lower states, in our DFT code (156 atoms): 30 s on one H200."]}